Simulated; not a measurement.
{"formula": "Fe2B", "space_group": "I4/mcm", "property": "dilute substitutional solute", "of": {"solute": "F", "on_the_site_of": "B"}, "method": {"name": "r²SCAN supercell, relaxed in a fixed cell and corrected for its strain", "program": "dft", "known_error": "In pure non-magnetic metals, plain r²SCAN missed 22 measured heats of solution by 0.13 eV on average and up to 0.5, 32 changes of volume by 0.6 Å³ and up to 3.8, with transition metals' the worst, and 18 bindings with a vacancy by 0.07 eV and up to 0.2, and all three heats at saturation were 0.3 to 0.7 eV too high; no compound was checked; no magnet was checked in this functional."}, "notes": ["One atom of F took the place of one of B in a ferromagnetic supercell of 96 atoms that repeats every 10.2 Å, and the atoms were relaxed in the fixed cell.", "No site between the atoms was calculated. Each relaxation kept its starting symmetry, so a lower form with less would have been missed. Zero-point motion and the entropy of vibrations are left out.", "The remaining notes are on the crystal's structure and ground state.", "r²SCAN can give a metal moments that are too large, or that the real one lacks, and can choose the wrong order."], "caution": "The crystal's structure or ground state is in some doubt; see the notes after the results.", "values": {"replaces": "B", "heat_of_solution_from_its_element_eV": 0.77, "chemical_potential_of_the_replaced_atom_for_that_heat_from_its_element_eV": -0.73, "heat_of_solution_at_saturation_eV": 4.53, "change_of_volume_Å3_per_solute_atom": 7.8, "solute_moment_μB": 0.2}, "structure": {"cell": {"a": 5.09, "c": 4.238}, "sites": [["Fe", "8h", 0.1675, 0.6675, 0], ["B", "4a", 0, 0, 0.25]], "relaxed_in": "r²SCAN", "starting_structure": "a measured one from the Crystallography Open Database"}, "ground_state": {"method": "r²SCAN", "program": "dft", "energy_above_hull_meV_per_atom": 0, "magnetic_order": "ferromagnetic"}, "notes_on_the_results": {"notes": ["Its heat of solution on B is 0.77 eV, counted from F₂ molecules. That is for the growth of the host that favours the solute most, with a chemical potential, counted from the element at 0 K, of −0.73 eV for B, in equilibrium with elemental Fe. At saturation the heat on B is 4.53 eV, with chemical potentials, counted from the elements at 0 K, of −3.75 eV for F and −0.73 eV for B, in equilibrium with elemental Fe and solid BF₃ from the Materials Project. The higher that is, the less dissolves there. The other elements' sites weren't calculated, and may be cheaper.", "Relaxing moves the nearest atoms: 2 B by 0.29 Å outwards on average; 8 Fe by 0.06 Å outwards on average. By the cell's stress and the host's bulk modulus, each atom of F would swell the crystal by 7.8 Å³, or 85% of a mean atom's volume. For the fixed cell's strain, 0.03 eV has been taken off its energy there. For so large a misfit, larger cells changed the heats by up to 0.2 eV in our tests. The F has a moment of 0.20 μB, along the host's. It changes the crystal's net moment by +1.81 μB.", "The remaining notes are on the crystal's structure and ground state.", "Learned potentials relaxed some other structures of this formula and put them higher, and DFT didn't calculate them, so one may still be lower."]}, "run_times": {"this_property": ["Choice of a supercell: 2 s on 16 vCPUs (Intel Xeon).", "r²SCAN single point, 4 runs (spin-polarised): from 48 s (6 atoms, 3,200 k-points) to 5.7 min (96 atoms, 200 k-points) on 16 vCPUs, summing to 8.4 min.", "r²SCAN relaxation in a fixed cell, 2 runs (96 atoms, 16 k-points, spin-polarised): 82 s (4 steps) and 1.9 min (5 steps) on 16 vCPUs.", "Together these used 3.1 vCPU-hours.", "Its runs, timed or not, include those on the perfect crystal, but not any shared ones behind its elements' energies and its competing phases."]}}